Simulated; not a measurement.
{"formula": "K2LiAlH6", "space_group": "R-3m", "property": "Bader charges", "method": {"name": "r²SCAN, with Bader's analysis of the density", "program": "our DFT code", "known_error": "In our tests on over 100 crystals, our DFT code's and VASP's mean charges of an element differed by 0.01 e in the median, and by about 0.3 e at most, in perchlorates, where our DFT code's match a calculation with all the electrons."}, "notes": ["A Bader charge is not an oxidation state: in a salt it's usually smaller, and in an alloy it also counts how the atoms share the space.", "Our own script averages the atoms' charges, and gives any maximum of the density on a bond between two like atoms of a non-metal or metalloid to those atoms.", "The remaining notes are on the crystal's structure and ground state.", "The gap in r²SCAN is typically 20 to 30% too narrow, by our tests."], "values": {"mean_charges_e": {"K": 0.8, "Li": 0.88, "Al": 2.34, "H": -0.8}, "mean_basin_volumes_Å3": {"K": 19.5, "Li": 3.6, "Al": 4.6, "H": 12.3}}, "structure": {"cell": {"a": 5.564, "c": 27.142}, "sites": [["K", "6c", 0, 0, 0.127], ["K", "6c", 0, 0, 0.2863], ["Li", "6c", 0, 0, 0.4075], ["Al", "3a", 0, 0, 0], ["Al", "3b", 0, 0, 0.5], ["H", "18h", 0.1445, 0.8555, 0.4608], ["H", "18h", 0.1512, 0.8488, 0.0372]], "relaxed_in": "r²SCAN", "starting_structure": "a calculated one from the Materials Project"}, "ground_state": {"method": "r²SCAN", "program": "our DFT code", "energy_above_hull_meV_per_atom": 0, "magnetic_order": "none"}, "run_times": {"this_property": ["Our DFT code, r²SCAN single point with Bader charges (20 atoms, 196 k-points): 15 s on 4 vCPUs (AMD EPYC)."]}}